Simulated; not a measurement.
{"formula": "Na2TcCl2F4", "space_group": "C2/m", "property": "magnetic ground state among collinear orders", "method": {"name": "r²SCAN", "program": "dft", "known_error": "On insulators without a U in our tests, it told rightly whether a magnet has a net moment or is an antiferromagnet in 124 of 135, missed measured ordered moments by 0.4 μB on average, and gave an order to 9 of 22 that really have none. Its competing phases and elements may have used any of our builds. Put on one zero, their energies agreed within 0.13 meV per atom in nine of ten, but about one magnetic run in fifty ended in another state."}, "notes": ["The moments are spins alone, and a site's is that within a sphere whose radius is about 0.4 of its atom's shortest bond. That holds only a third to three quarters of a 4d or 5d ion's spin."], "caution": "Some of these results are doubtful; see the notes after them.", "values": {"magnetic_order": "ferromagnetic", "kind_of_order_is_decided_in_this_method": false, "net_moment_μB_per_formula_unit": 3.0, "magnetisation_T": 0.22, "site_moments_μB": {"Tc": 1.7, "Cl": 0.04, "F": 0.07}, "list_of_orders": [{"order": "spins opposed in all of the Tc–Tc pairs at 5.70 Å and all at 5.88 Å", "energy_meV_per_magnetic_atom": -0.3}, {"order": "spins opposed in half of the Tc–Tc pairs at 5.70 Å and none at 5.88 Å", "energy_meV_per_magnetic_atom": 0.0}, {"order": "spins opposed in half of the Tc–Tc pairs at 5.70 Å and all at 5.88 Å", "energy_meV_per_magnetic_atom": 0.0}, {"order": "parallel spins", "energy_meV_per_magnetic_atom": 0}]}, "structure": {"cell": {"a": 10.491, "b": 6.989, "c": 5.884, "beta": 132.63}, "sites": [["Na", "4i", 0.3175, 0, 1.0223], ["Tc", "2a", 0, 0, 0], ["Cl", "4i", 0.2784, 0, 0.5005], ["F", "8j", 0.0872, 0.1891, 0.891]], "relaxed_in": "r²SCAN", "starting_structure": "a calculated one from the Alexandria database"}, "ground_state": {"method": "r²SCAN", "program": "dft", "energy_above_hull_meV_per_atom": 47}, "notes_on_the_results": {"notes": ["By their coarse meshes of k-points, the list's energies can be several meV off.", "The lowest orders that were compared lie within 1 meV per magnetic atom of each other, so in this method the crystal would order only below about 10 K, if at all, unless other pairs of spins couple more strongly.", "The crystal's relaxation moved far from the starting structure.", "The magnetic order is undecided, since the lowest states are too close to rank with confidence. One of them has opposed spins and no net moment, and the values are for another.", "No state is clearly lower than this one, of those found from 11 collinear starts. The list's distances and energies, per Tc, are from rougher runs with fewer k-points, on the structure relaxed from parallel spins. With the full k-points, and relaxed only where that promised a gain, the best other state lies 0.3 meV per Tc lower. That is so slight that parallel spins are shown by convention. The gap depends on the order: in r²SCAN and on the same k-points, another state, with opposed spins and no net moment, has a gap that is 0.30 eV wider. The list leaves out further states, from +0.2 up.", "Without a U, the gap in r²SCAN of a compound with moments on an open d shell can be several times too narrow."]}}